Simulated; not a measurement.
{"formula": "AgMnTe2", "space_group": "P1", "property": "relaxed structure and formation energy", "method": {"name": "r²SCAN+rVV10", "program": "dft"}, "notes": ["A learned potential took the relaxation's first steps, and DFT finished it. No distortion of lower symmetry was looked for, except any that an order of spins or orbitals brings, so the crystal may be unstable against one.", "The values with spin–orbit coupling rest on a further run, with no atom moved and the spins started along c. All the others leave it out.", "The hull is built from a list of measured and predicted phases of these elements, in the same method. Most of those were relaxed by a learned potential and then loosely by DFT, which in a few left the potential's cell as it was.", "In our tests the cohesive energies of 22 transition metals missed by 0.4 eV per atom on average, and a compound carries its elements' errors in proportion.", "The states at the Fermi level are averaged over about 0.1 eV.", "A label such as Ag1 counts that element's sites, in the structure's order.", "The formation energy is relative to fcc Ag, antiferromagnetic δ-Mn (lower in r²SCAN+rVV10 than its usual form) and trigonal Te.", "Our list of phases has no other structure of this formula, so none was compared.", "r²SCAN+rVV10 can give a metal moments that are too large, or that the real one lacks, and can choose the wrong order."], "structure": {"cell": {"a": 3.892, "b": 7.336, "c": 8.013, "alpha": 75.09, "beta": 87.31, "gamma": 75.38}, "sites": [["Ag", "1a", 0, 0, 0], ["Ag", "1a", 0.1397, 0.5743, 0.5053], ["Mn", "1a", 0.3452, 0.1445, 0.6532], ["Mn", "1a", 0.9277, 0.0373, 0.348], ["Te", "1a", 0.3027, 0.3072, 0.2936], ["Te", "1a", 0.5463, 0.8113, 0.2433], ["Te", "1a", 0.7327, 0.3557, 0.773], ["Te", "1a", 0.9733, 0.8636, 0.6981]], "relaxed_in": "r²SCAN+rVV10", "before_relaxation": {"source": "a calculated one from the Alexandria database", "space_group": "P1", "cell": {"a": 3.925, "b": 7.329, "c": 8.278, "alpha": 75.17, "beta": 87.55, "gamma": 75.5}, "sites": [["Ag", "1a", 0, 0, 0], ["Ag", "1a", 0.1445, 0.5793, 0.5062], ["Mn", "1a", 0.355, 0.1547, 0.6631], ["Mn", "1a", 0.946, 0.0254, 0.3447], ["Te", "1a", 0.3221, 0.2958, 0.3101], ["Te", "1a", 0.5577, 0.8057, 0.2393], ["Te", "1a", 0.7471, 0.3634, 0.7765], ["Te", "1a", 0.9814, 0.876, 0.6924]]}}, "values": {"formation_energy_eV_per_atom": -0.257, "energy_above_hull_meV_per_atom": 70, "cohesive_energy_eV_per_atom": 3.17, "band_gap_eV": 0.0, "states_at_fermi_level_per_eV_per_atom": 0.27, "unenhanced_sommerfeld_coefficient_mJ_per_K2_per_mol_of_atoms": 0.64, "density_g_per_cm3": 6.49, "volume_Å3_per_atom": 26.73, "magnetic_order": "ferrimagnetic", "kind_of_order_is_decided_in_this_method": true, "net_moment_μB_per_formula_unit": 0.01, "formation_energy_with_spin_orbit_eV_per_atom": -0.252, "band_gap_with_spin_orbit_eV": 0.0, "states_at_fermi_level_with_spin_orbit_per_eV_per_atom": 0.29, "dimensions_of_bonding": 3, "is_polar": true, "nearest_neighbours_Å": {"Mn–Te": 2.68, "Ag–Te": 2.75}, "neighbours": {"Ag1": "4 Te at 2.75 to 2.89 Å and 2 Mn at 2.87 and 3.08 Å [AgTe₄, with angles of 82 to 141°]", "Ag2": "6 Te at 2.85 to 3.05 Å and 2 Mn at 2.98 and 3.21 Å [AgTe₆ octahedron, angles 80 to 100°]", "Mn1": "5 Te at 2.74 to 2.82 Å, 2 Ag at 2.98 and 3.08 Å and 2 Mn at 3.35 and 3.36 Å", "Mn2": "5 Te at 2.68 to 2.79 Å, 2 Ag at 2.87 and 3.21 Å and 2 Mn at 3.35 and 3.36 Å", "Te1": "3 Mn (1 at 2.68, 1 at 2.69 and 1 at 2.82 Å) and 1 Ag at 2.85 Å", "Te2": "2 Mn at 2.78 and 2.79 Å and 4 Ag at 2.78 to 3.05 Å", "Te3": "3 Ag (1 at 2.75, 1 at 2.98 and 1 at 3.05 Å) and 2 Mn at 2.77 Å", "Te4": "3 Mn (1 at 2.74, 1 at 2.75 and 1 at 2.76 Å) and 2 Ag at 2.86 Å"}, "shortest_distances_of_other_pairs_Å": {"Ag–Ag": 3.89}, "lowest_mixture_of_other_formulas": [{"formula": "Ag2Te", "space_group": "P2_1/c", "share_of_atoms": 0.375, "formation_energy_eV_per_atom": -0.081, "structure_is_from": "the Materials Project"}, {"formula": "MnTe2", "space_group": "P-3m1", "share_of_atoms": 0.375, "formation_energy_eV_per_atom": -0.41, "structure_is_by_analogy": true}, {"formula": "MnTe", "space_group": "P4/nmm", "share_of_atoms": 0.25, "formation_energy_eV_per_atom": -0.568, "structure_is_from": "our own calculations"}], "energy_above_that_mixture_meV_per_atom": 70}, "notes_on_the_results": {"notes": ["Through its 4 Te, Ag1 shares edges with 1 Ag and 3 Mn, and corners with 7 Ag (Ag–Te–Ag 87 to 175°) and 3 Mn. Through its 6 Te, Ag2 shares faces with 2 Mn, edges with 3 Ag, and corners with 5 Ag (Ag–Te–Ag 126 to 175°) and 8 Mn. Through its 5 Te, Mn1 shares a face with 1 Ag, edges with 2 Ag and 4 Mn, and corners with 4 Ag. Through its 5 Te, Mn2 shares a face with 1 Ag, edges with 1 Ag and 4 Mn, and corners with 7 Ag.", "The MnTe₂ in the mixture lies 5 meV per atom below a measured form, which is in space group Pa-3 (COD 1011352).", "The MnTe in the mixture lies 12 meV per atom below its usual form, which is in space group P6_3/mmc (COD 1537607).", "Its electrons could fill whole bands, but these overlap the next by at least 0.77 eV."], "on_the_method": {"known_error": "On compounds with a large volume per atom in our tests, it missed measured formation enthalpies by 0.06 eV per atom and volumes by 1.7% on average. Its competing phases and elements may have used any of our builds. Put on one zero, their energies agreed within 0.13 meV per atom in nine of ten, but about one magnetic run in fifty ended in another state."}}, "run_times": {"relaxation_and_ground_state": ["The learned potential PET-OMat, first guess at the structure, which DFT may not use (8 atoms): 11 s on 4 vCPUs (Intel Xeon).", "r²SCAN+rVV10 single point (8 atoms, 54 k-points, spin-polarised): 54 s on 4 vCPUs (Intel Xeon).", "r²SCAN+rVV10 single point, 29 runs (spin-polarised): from 26 s (8 atoms, 240 k-points, light settings) to 3.1 min (16 atoms, 260 k-points) on 16 vCPUs, summing to 26 min.", "r²SCAN+rVV10 relaxation, 5 runs (spin-polarised): from 52 s (8 atoms, 200 k-points, 5 steps) to 5.4 min (8 atoms, 462 k-points, 8 steps) on 16 vCPUs, summing to 12 min.", "r²SCAN+rVV10 single point with band energies (8 atoms, 520 k-points, bands at 592 k-points, spin-polarised): 1.8 min on 16 vCPUs (AMD EPYC).", "r²SCAN+rVV10 single point with density of states (8 atoms, 96 k-points, 768-point k-mesh for the density of states, spin-polarised): 39 s on 16 vCPUs (Intel Xeon).", "r²SCAN+rVV10+SOC single point with density of states (8 atoms, 96 k-points, 768-point k-mesh for the density of states): 4.5 min on 16 vCPUs (Intel Xeon).", "Together these used 12 vCPU-hours."]}}